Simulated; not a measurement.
{"formula": "BaZrO3", "space_group": "I4/mcm", "property": "large polarons", "method": {"name": "r²SCAN, by Fröhlich's model and Feynman's solution of it, from the band masses, the Born charges and the vibrations at Γ", "program": "dft", "known_error": "In our tests on six simple semiconductors and halides, the electrons' coupling lay within 20% of the value that follows from measurements in five (listed by Devreese, arXiv:cond-mat/0004497) and was half of it in CuCl (whose measured phonon we took from memory), and holes, edges of d or f bands and compounds of Pb, Bi or Po weren't tested."}, "notes": ["Masses are in electron masses, at the polar phonons' energy from each band edge, and α is the Fröhlich coupling. The model leaves out short-range forces, which can trap a carrier whatever its α.", "The remaining notes are on the crystal's structure and ground state.", "The gap in r²SCAN is typically 20 to 30% too narrow, by our tests."], "caution": "Some of these results are doubtful; see the notes after them.", "values": {"electron_frohlich_coupling": 2.29, "electron_polaron_binding_meV": 164, "electron_polaron_mass_m_e": 0.91, "hole_frohlich_coupling": 4.13, "hole_polaron_binding_meV": 305, "hole_polaron_mass_m_e": 5.1, "mean_longitudinal_polar_phonon_meV": 69}, "structure": {"cell": {"a": 5.945, "c": 8.412}, "sites": [["Ba", "4b", 0, 0.5, 0.25], ["Zr", "4c", 0, 0, 0], ["O", "4a", 0, 0, 0.25], ["O", "8h", 0.2428, 0.7428, 0]], "relaxed_in": "r²SCAN", "starting_structure": "a calculated one from the Materials Project"}, "ground_state": {"method": "r²SCAN", "program": "dft", "energy_above_hull_meV_per_atom": 0, "magnetic_order": "none"}, "notes_on_the_results": {"notes": ["ε∞ is 4.49 and ε₀ is 53.2, and 1/ε∞ − 1/ε₀, as a mean over directions, is 0.204. The longitudinal polar modes that screen most lie between 47 and 86 meV.", "Electrons, at Γ: the conductivity mass is 0.57, and α uses ⟨√m⟩² = 0.62, over 3 bands. Summed over the polar modes, α is 2.29, and with a mean phonon of 69 meV the length √(ħ/2mω) is 9.4 Å. The polaron is bound by 164 meV, and its mass is 0.91. The bands' mixing, which is left out, would make the polaron heavier. By direction and band, the masses run from about 0.37 to 2.7 or more, so one mass stands for them only roughly.", "Holes, at Γ: the conductivity mass is 1.8, and α uses ⟨√m⟩² = 2.0, over 3 bands. Summed over the polar modes, α is 4.13, and with a mean phonon of 69 meV the length √(ħ/2mω) is 5.2 Å. The polaron is bound by 305 meV, and its mass is 5.1. The bands' mixing, which is left out, would make the polaron heavier. By direction and band, the masses run from about 0.90 to 22 or more, so one mass stands for them only roughly. So heavy a carrier, with so short a length, may really be a small polaron, which this model doesn't describe.", "The lowest vibration at Γ, at 9 cm⁻¹, is too near zero to tell whether the crystal would distort."]}, "run_times": {"this_property": ["r²SCAN DFPT Γ-point phonons, permittivity and Born charges with their ground state (10 atoms, 75 k-points, 144-point k-mesh for the field's response in a reduced basis): 2.1 min on 16 vCPUs (AMD EPYC).", "r²SCAN single point with band energies (10 atoms, 75 k-points, bands at 49 k-points): 4 s on 4 vCPUs (AMD EPYC).", "Together these used 35 vCPU-minutes."]}}